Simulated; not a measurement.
{"formula": "TaMn2", "space_group": "P6_3/mmc", "property": "shifts of the vibrations at Γ with pressure", "method": {"name": "harmonic modes at Γ, from force constants by displacements in r²SCAN, in cells with 2% less and more volume, with the shape and atoms relaxed, in the same magnetic order", "program": "The DFT code, with our own scripts for the modes and their slopes", "known_error": "In our only test on a metal, Sb, the slope was nearly twice the measured one, while in 14 insulators without moments, half of 62 measured slopes, all under 10 cm⁻¹ per GPa, were met within 0.4."}, "notes": ["A Grüneisen parameter is −d ln ν/d ln V, and a slope is that times the frequency over the bulk modulus, both at zero pressure and 0 K.", "In our tests, two codes' Grüneisen parameters differed by up to 0.15 for lines above 170 cm⁻¹, and mostly by up to 0.4 for those from 90 to 150, and none under 90 was compared. For a line near 90 cm⁻¹ that pressure softens fast, they were −5.9 and −4.4.", "In our tests on 20 non-magnetic metals in r²SCAN, 1.5 times the k-points along each axis changed the highest line's Grüneisen parameter by 3% or less in 18, and by 10 and 14% in the other two.", "The magnetic order lowers the symmetry, and so splits some lines. Their means are given.", "The k-points can move a metal's low modes far: in our tests a denser mesh raised one by half in one metal, and made a large imaginary one real in another.", "The values leave out spin–orbit coupling.", "The remaining notes are on the crystal's structure and ground state.", "A non-collinear magnetic order, of which none was calculated, may be lower.", "r²SCAN can give a metal moments that are too large, or that the real one lacks, and can choose the wrong order."], "caution": "Some of these results are doubtful; see the notes after them.", "structure": {"cell": {"a": 4.972, "c": 7.988}, "sites": [["Ta", "4f", "1/3", "2/3", 0.0683], ["Mn", "2a", 0, 0, 0], ["Mn", "6h", 0.8284, 0.6568, 0.25]], "relaxed_in": "r²SCAN", "starting_structure": "a calculated one from the Materials Project"}, "values": {"highest_mode_slope_cm-1_per_GPa": 3.1, "highest_mode_gruneisen_parameter": 1.03, "least_gruneisen_parameter_of_modes_from_50_cm-1": 0.0, "modes": [{"frequency_cm-1": 90, "symmetry": "E2u", "allowed_in": "neither Raman nor infrared", "gruneisen_parameter": 0.0, "slope_cm-1_per_GPa": 0.0, "kinetic_energy_and_motion": "Ta 91%"}, {"frequency_cm-1": 116, "symmetry": "E2g", "allowed_in": "Raman", "gruneisen_parameter": 1.4, "slope_cm-1_per_GPa": 1.3, "kinetic_energy_and_motion": "Ta 72%, Mn 28%"}, {"frequency_cm-1": 126, "symmetry": "B1g", "allowed_in": "neither Raman nor infrared", "gruneisen_parameter": 0.7, "slope_cm-1_per_GPa": 0.7, "kinetic_energy_and_motion": "Ta 99%"}, {"frequency_cm-1": 139, "symmetry": "E1g", "allowed_in": "Raman", "gruneisen_parameter": 1.1, "slope_cm-1_per_GPa": 1.3, "kinetic_energy_and_motion": "Ta 98%"}, {"frequency_cm-1": 142, "symmetry": "B2u", "allowed_in": "neither Raman nor infrared", "gruneisen_parameter": 1.3, "slope_cm-1_per_GPa": 1.6, "kinetic_energy_and_motion": "Ta 100%"}, {"frequency_cm-1": 152, "symmetry": "A1g", "allowed_in": "Raman", "gruneisen_parameter": 1.4, "slope_cm-1_per_GPa": 1.9, "kinetic_energy_and_motion": "Ta 100%"}, {"frequency_cm-1": 157, "symmetry": "E1u", "allowed_in": "infrared", "gruneisen_parameter": 1.0, "slope_cm-1_per_GPa": 1.3, "kinetic_energy_and_motion": "Mn 65%, Ta 35%"}, {"frequency_cm-1": 161, "symmetry": "E2u", "allowed_in": "neither Raman nor infrared", "gruneisen_parameter": 1.7, "slope_cm-1_per_GPa": 2.4, "kinetic_energy_and_motion": "Mn 94%"}, {"frequency_cm-1": 168, "symmetry": "A2u", "allowed_in": "infrared", "gruneisen_parameter": 0.7, "slope_cm-1_per_GPa": 0.9, "kinetic_energy_and_motion": "Mn 63%, Ta 37%"}, {"frequency_cm-1": 169, "symmetry": "E2g", "allowed_in": "Raman", "gruneisen_parameter": 0.8, "slope_cm-1_per_GPa": 1.2, "kinetic_energy_and_motion": "Mn 74%, Ta 26%"}, {"frequency_cm-1": 172, "symmetry": "A2g", "allowed_in": "neither Raman nor infrared", "gruneisen_parameter": 1.41, "slope_cm-1_per_GPa": 2.1, "kinetic_energy_and_motion": "Mn 100%"}, {"frequency_cm-1": 178, "symmetry": "B1u", "allowed_in": "neither Raman nor infrared", "gruneisen_parameter": 1.61, "slope_cm-1_per_GPa": 2.4, "kinetic_energy_and_motion": "Mn 100%"}, {"frequency_cm-1": 192, "symmetry": "E1g", "allowed_in": "Raman", "gruneisen_parameter": 1.67, "slope_cm-1_per_GPa": 2.7, "kinetic_energy_and_motion": "Mn 98%"}, {"frequency_cm-1": 212, "symmetry": "B1g", "allowed_in": "neither Raman nor infrared", "gruneisen_parameter": 1.42, "slope_cm-1_per_GPa": 2.6, "kinetic_energy_and_motion": "Mn 99%"}, {"frequency_cm-1": 233, "symmetry": "E1u", "allowed_in": "infrared", "gruneisen_parameter": 1.41, "slope_cm-1_per_GPa": 2.8, "kinetic_energy_and_motion": "Mn 99%"}, {"frequency_cm-1": 243, "symmetry": "E2u", "allowed_in": "neither Raman nor infrared", "gruneisen_parameter": 1.59, "slope_cm-1_per_GPa": 3.3, "kinetic_energy_and_motion": "Mn 97%"}, {"frequency_cm-1": 243, "symmetry": "B2u", "allowed_in": "neither Raman nor infrared", "gruneisen_parameter": 0.57, "slope_cm-1_per_GPa": 1.2, "kinetic_energy_and_motion": "Mn 100%"}, {"frequency_cm-1": 292, "symmetry": "E2g", "allowed_in": "Raman", "gruneisen_parameter": 1.1, "slope_cm-1_per_GPa": 2.7, "kinetic_energy_and_motion": "Mn 98%"}, {"frequency_cm-1": 295, "symmetry": "E1u", "allowed_in": "infrared", "gruneisen_parameter": 1.02, "slope_cm-1_per_GPa": 2.5, "kinetic_energy_and_motion": "Mn 99%"}, {"frequency_cm-1": 299, "symmetry": "A2u", "allowed_in": "infrared", "gruneisen_parameter": 1.26, "slope_cm-1_per_GPa": 3.2, "kinetic_energy_and_motion": "Mn 99%"}, {"frequency_cm-1": 346, "symmetry": "A1g", "allowed_in": "Raman", "gruneisen_parameter": 0.91, "slope_cm-1_per_GPa": 2.7, "kinetic_energy_and_motion": "Mn 100%"}, {"frequency_cm-1": 360, "symmetry": "B2u", "allowed_in": "neither Raman nor infrared", "gruneisen_parameter": 1.03, "slope_cm-1_per_GPa": 3.1, "kinetic_energy_and_motion": "Mn 100%"}], "bulk_modulus_GPa": 118, "percent_change_of_axes_for_1_percent_of_volume": {"a": 0.37, "c": 0.26}}, "ground_state": {"method": "r²SCAN", "program": "dft", "energy_above_hull_meV_per_atom": 0, "magnetic_order": "antiferromagnetic"}, "notes_on_the_results": {"notes": ["In frozen waves, with the same functional and other k-points, the mode nearest to the one at 90 cm⁻¹ lies at 102, so that frequency is doubtful.", "If it's really a metal, free electrons largely hide the infrared lines.", "A separate calculation of its harmonic spectrum, by frozen waves, found no imaginary mode at its own wavevectors.", "The remaining notes are on the crystal's structure and ground state.", "In its magnetic order, a distortion strains the crystal by up to 1.1% and shifts atoms by up to 0.06 Å, which is averaged out in the structure that is given."]}, "run_times": {"this_property": ["r²SCAN relaxation in a fixed cell, 6 runs (24 atoms, 240 k-points, spin-polarised): from 47 s (3 steps) to 84 s (6 steps) on 16 vCPUs (AMD EPYC), summing to 6.6 min.", "r²SCAN finite-difference Γ-point phonons with their ground state, 3 runs (24 atoms, 240 k-points, spin-polarised): 1.9 to 2.5 h each on 16 vCPUs (Intel Xeon), summing to 6.6 h.", "Together these used 108 vCPU-hours."]}}